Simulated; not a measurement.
{"formula": "HoCoO3", "space_group": "Pnma", "property": "relaxed structure and ground state", "method": {"name": "vdW-DF3-opt2", "program": "VASP 6.6.1", "in_general": "The crystal is relaxed with density functional theory in VASP, a plane-wave PAW code, using vdW-DF3-opt2, a nonlocal van der Waals functional, with spin. DFT starts from a learned potential's guess (PET-MAD or PET-OMat) where that lies near the starting structure, and from the starting structure too where the guess goes far. A few collinear magnetic orders are tried wherever a moment survives, and the relaxation keeps the starting symmetry unless such an order lowers it. All this is at 0 K, for perfectly ordered crystals, without zero-point energy, spin–orbit coupling or a Hubbard U. VASP gives the energies, forces and stresses, and our own optimiser moves the atoms and the cell, with the stress corrected for the finite cutoff.", "caveats": ["Holding 4f in the core can leave false steps in formation energy against La and Lu, which keep it in the valence. We haven't measured them in vdW-DF3-opt2. A frozen 4f shell overstates the lanthanides' contraction. In our r²SCAN tests against measured cells, insulators' volumes were typically 2% too large with Pr or Nd and 1 to 2% too small with Dy to Tm, against 0.5% too large with Y, La or Lu.", "Our PAW files hold the 4f electrons of Ho in the core, as those of a trivalent ion, so its 4f moments and levels are left out unless a method treats that shell by name."]}, "notes": ["Ho is calculated as trivalent, with its 4f electrons held in the core, so their moment and levels are left out.", "Holding 4f in the core can leave false steps in formation energy against La and Lu, which keep it in the valence. We haven't measured them in vdW-DF3-opt2. A frozen 4f shell overstates the lanthanides' contraction. In our r²SCAN tests against measured cells, insulators' volumes were typically 2% too large with Pr or Nd and 1 to 2% too small with Dy to Tm, against 0.5% too large with Y, La or Lu."], "values": {"volume_Å3_per_atom": 10.14, "density_g_per_cm3": 8.91, "formation_energy_eV_per_atom": -2.563, "band_gap_eV": 0.4, "least_direct_gap_eV": 0.4, "magnetic_order_without_4f_moments": "none"}, "structure": {"cell": {"a": 5.463, "b": 7.316, "c": 5.072}, "sites": [["Ho", "4c", 0.0777, 0.25, 0.477], ["Co", "4a", 0, 0, 0], ["O", "4c", 0.4716, 0.25, 0.6034], ["O", "8d", 0.1971, 0.5506, 0.6886]], "relaxed_in": "vdW-DF3-opt2", "starting_structure": "a measured one from the Crystallography Open Database", "before_relaxation": {"space_group": "Pnma", "cell": {"a": 5.416, "b": 7.375, "c": 5.144}, "sites": [["Ho", "4c", 0.068, 0.25, 0.482], ["Co", "4a", 0, 0, 0], ["O", "4c", 0.4747, 0.25, 0.5957], ["O", "8d", 0.1999, 0.5485, 0.6952]]}}, "measured": ["Measured at an unlisted temperature: a = 5.416 Å, b = 7.375 Å and c = 5.144 Å (Alonso et al., Journal of Materials Chemistry 16, 1555, 2006; COD 7221402). The relaxed volume is 1.3% smaller. In the measured cell, the relaxed fractional coordinates put every atom within 0.06 Å of its measured place."], "notes_on_the_results": {"notes": ["Relaxed HoCoO₃: space group Pnma, 20 atoms in the primitive cell, 10.14 Å³ per atom, 8.91 g/cm³", "Neighbours: Ho has 8 O at 2.21 to 2.53 Å [1 more O at 3.00 Å]. Co has 6 O (2 at 1.91 and 4 at 1.95 Å) [CoO₆ octahedron]. O1 has 2 Co at 1.91 Å (147° apart) and 2 Ho at 2.21 and 2.25 Å. O2 has 2 Co at 1.95 Å (146° apart) and 3 Ho (1 at 2.26, 1 at 2.40 and 1 at 2.53 Å). The shortest Ho–Co distance is 2.95 Å, Ho–Ho 3.57 Å and Co–Co 3.66 Å.", "Formation energy: −2.563 eV per atom, from hcp Ho (space group P6_3/mmc), ferromagnetic hcp Co (space group P6_3/mmc) and O₂ molecules.", "Magnetism: no moments. No lower state came from starting with parallel or opposed spins. Ho's 4f moment is left out, since its 4f electrons are held in the core.", "Band gap (vdW-DF3-opt2): 0.40 eV, direct, at Γ."]}, "run_times": {"this_calculation": ["VASP, vdW-DF3-opt2 single point, 11 runs: from 43 s (20 atoms, 54 k-points, light settings) to 96 min (40 atoms, 32 k-points, spin-polarised, light settings) on 32 vCPUs, summing to 3.9 h.", "The learned potential PET-OMat, finite-difference Hessian to precondition DFT's relaxation, 3 runs (20 atoms): 9 to 10 s each on 4 vCPUs (Intel Xeon), summing to 29 s.", "VASP, vdW-DF3-opt2 relaxation, 3 runs (20 atoms): from 5.1 min (54 k-points, 4 steps) to 2.1 h (96 k-points, spin-polarised, 10 steps) on 32 vCPUs (AMD EPYC), summing to 2.6 h.", "VASP, vdW-DF3-opt2 single point with band energies (20 atoms, 96 k-points, bands at 142 k-points): 9.1 min on 32 vCPUs (Intel Xeon).", "Together these used 213 vCPU-hours."]}}